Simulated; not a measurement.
{"formula": "La2Ir4SnGe3", "space_group": "P-4m2", "property": "electric field gradients and quadrupole couplings", "method": {"name": "r²SCAN", "program": "dft", "known_error": "These runs use's own PAW data, which differ from the ground state's."}, "notes": ["The gradients are for atoms at rest. Vzz is the tensor's principal value of largest size. A coupling is the size of eQVzz/h, for the isotope's tabulated quadrupole moment Q (Stone, IAEA, INDC(NDS)-0833, 2021). A site's number counts its element's sites in the structure's order.", "Spin–orbit coupling is left out, which can move the gradients at and beside Ir and Sn. In our tests it moved some heavy elements' by next to nothing, and Bi's in Bi₂Se₃ by over half."], "caution": "Some of these results are doubtful; see the notes after them.", "structure": {"cell": {"a": 4.305, "c": 10.477}, "sites": [["La", "2g", 0, 0.5, 0.2471], ["Ir", "1a", 0, 0, 0], ["Ir", "1b", 0.5, 0.5, 0], ["Ir", "2g", 0, 0.5, 0.641], ["Sn", "1c", 0.5, 0.5, 0.5], ["Ge", "1d", 0, 0, 0.5], ["Ge", "2g", 0, 0.5, 0.875]], "relaxed_in": "r²SCAN", "starting_structure": "a calculated one from the Alexandria database"}, "values": {"sites": {"La": {"Vzz_1e21_V_per_m2": 6.98, "asymmetry": 0.16, "isotope": "139La", "quadrupole_coupling_size_MHz": 34.8, "highest_NQR_line_MHz": 7.43}, "Ir1": {"Vzz_1e21_V_per_m2": 6.46, "asymmetry": 0.0, "Vzz_axis": "along c", "isotope": "191Ir", "quadrupole_coupling_size_MHz": 127, "highest_NQR_line_MHz": 63.7}, "Ir2": {"Vzz_1e21_V_per_m2": 6.05, "asymmetry": 0.0, "Vzz_axis": "along c", "isotope": "191Ir", "quadrupole_coupling_size_MHz": 119, "highest_NQR_line_MHz": 59.7}, "Ir3": {"Vzz_1e21_V_per_m2": -7.6, "asymmetry": 0.35, "Vzz_axis": "along c (towards a neighbouring Ge)", "isotope": "191Ir", "quadrupole_coupling_size_MHz": 150, "highest_NQR_line_MHz": 76.5}, "Sn": {"Vzz_1e21_V_per_m2": -12.0, "asymmetry": 0.0}, "Ge1": {"Vzz_1e21_V_per_m2": -5.25, "asymmetry": 0.0, "isotope": "73Ge", "quadrupole_coupling_size_MHz": 24.9, "highest_NQR_line_MHz": 4.15}, "Ge2": {"Vzz_1e21_V_per_m2": -5.61, "asymmetry": 0.04, "isotope": "73Ge", "quadrupole_coupling_size_MHz": 26.6, "highest_NQR_line_MHz": 4.43}}}, "ground_state": {"method": "r²SCAN", "program": "dft", "energy_above_hull_meV_per_atom": 23, "magnetic_order": "none"}, "notes_on_the_results": {"notes": ["By Löwdin's projections in the DFT code, Ir1's d orbitals hold 8.08 electrons, and dxy + dx²−y² − (dxz + dyz)/2 − dz² is −0.22, with z along the axis of Vzz; Ir2's d orbitals hold 8.08 electrons, and dxy + dx²−y² − (dxz + dyz)/2 − dz² is −0.21, with z along the axis of Vzz; Ir3's d orbitals hold 8.17 electrons, and dxy + dx²−y² − (dxz + dyz)/2 − dz² is 0.00, with z along the axis of Vzz. These counts move charge from anions to cations, so they compare only between sites with like neighbours, and to about 0.03 electron. A positive imbalance makes Vzz more positive, but uneven p orbitals, which aren't counted, often outweigh it.", "The gradient at Ir1, Ir2 and Ir3 is less sure than the known error says.", "At La, Sn, Ge1 and Ge2, a coarser mesh of k-points may change the gradient by up to a quarter, or by 0.04 × 10²¹ V/m² where it is small."]}, "run_times": {"this_property": ["r²SCAN single point with electric field gradients (10 atoms, 2,000 k-points): 4.4 min on 4 vCPUs (Intel Xeon).", "r²SCAN single point with electric field gradients on a coarser k-mesh as a check (10 atoms, 968 k-points): 1.7 min on 4 vCPUs (Intel Xeon).", "r²SCAN single point (10 atoms, 432 k-points): 44 s on 4 vCPUs (AMD EPYC).", "Together these used 28 vCPU-minutes."]}}